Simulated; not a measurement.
{"formula": "Hf4SnC2Sb", "space_group": "P-6m2", "property": "Mössbauer parameters", "of": {"nucleus": "119Sn"}, "method": {"name": "r²SCAN", "program": "dft", "known_error": "In our tests its isomer shifts missed 27 measured ones by 0.12 mm/s on average, and its splittings were typically a quarter off, and too large for tin(II)."}, "notes": ["The parameters are for atoms at rest. Velocities are for the γ ray of 23.87 keV. The splitting has the sign of eQVzz, for the excited level's tabulated quadrupole moment Q of −132 mb (Stone, IAEA, INDC(NDS)-0833, 2021).", "The isomer shift is against CaSnO₃ or SnO₂, from the density at the nucleus by a straight line that is fitted to the measured shifts of 27 sites. How well it ranks similar crystals hasn't been tested.", "Spin–orbit coupling is left out, which can move the gradients at and beside Hf, Sn and Sb. In our tests it moved some heavy elements' by next to nothing, and Bi's in Bi₂Se₃ by over half."], "values": {"sites": {"Sn": {"isomer_shift_mm_per_s": 2.01, "quadrupole_splitting_mm_per_s": 2.41, "Vzz_1e21_V_per_m2": -29.1, "asymmetry": 0, "Vzz_axis": "along c"}}}, "structure": {"cell": {"a": 3.374, "c": 14.067}, "sites": [["Hf", "2g", 0, 0, 0.3398], ["Hf", "2h", "1/3", "2/3", 0.168], ["Sn", "1a", 0, 0, 0], ["C", "2i", "2/3", "1/3", 0.2537], ["Sb", "1d", "1/3", "2/3", 0.5]], "relaxed_in": "r²SCAN", "starting_structure": "a calculated one from the Open Quantum Materials Database"}, "ground_state": {"method": "r²SCAN", "program": "dft", "energy_above_hull_meV_per_atom": 41, "magnetic_order": "none"}, "notes_on_the_results": {"notes": ["By Löwdin's projections, Sn's valence shell holds 1.40 s and 2.84 p electrons, of which the p orbital along the axis of Vzz holds 1.21 electrons, and the two across it 0.82 each on average. These counts move charge from anions to cations, so they compare only between sites with like neighbours, and to about 0.03 electron. In our tests such counts followed large changes of a gradient, but not always those of about 10%. In a few test crystals an s electron was worth about +3.6 mm/s of shift, and a p electron −0.4."]}, "run_times": {"this_property": ["r²SCAN single point with electric field gradients (8 atoms, 3,456 k-points): 23 s on 16 vCPUs (AMD EPYC).", "r²SCAN single point with electric field gradients (8 atoms, 1,805 k-points): 45 s on 4 vCPUs (AMD EPYC).", "r²SCAN single point (8 atoms, 900 k-points): 37 s on 4 vCPUs (AMD EPYC).", "Together these used 12 vCPU-minutes."]}}